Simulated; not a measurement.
{"formula": "C10H10N2O8", "space_group": "P-1", "property": "effective masses", "method": {"name": "r²SCAN+rVV10 without spin–orbit coupling or phonons, as the bare bands' conductivity masses, averaged over each edge's carriers at 300 K", "program": "The DFT code and BoltzTraP2 26.3.1"}, "notes": ["A carrier's mass is the harmonic mean over directions.", "The distance to the next band is the least at one k-point, among the states within 0.1 eV of the edge.", "Values are capped at 50 mₑ. A heavier mass is only rough, and the interpolation's noise can make it far too light.", "Coordinates of k are in the reciprocal axes of the conventional cell.", "The remaining notes are on the crystal's structure and ground state.", "In a crystal of molecules, the gap in r²SCAN+rVV10 was typically 35 to 45% narrower than by G₀W₀ in our tests."], "structure": {"cell": {"a": 6.203, "b": 9.399, "c": 9.627, "alpha": 82.76, "beta": 87.32, "gamma": 71.97}, "sites": [["C", "2i", 0.0298, 0.2526, 0.485], ["C", "2i", 0.0483, 0.7359, 0.7994], ["C", "2i", 0.0749, 0.7322, 0.9538], ["C", "2i", 0.0821, 0.2457, 0.6318], ["C", "2i", 0.0972, 0.3358, 0.2419], ["C", "2i", 0.1233, 0.8149, 0.5579], ["C", "2i", 0.1373, 0.3297, 0.3843], ["C", "2i", 0.1634, 0.8089, 0.6993], ["C", "2i", 0.2925, 0.3996, 0.4316], ["C", "2i", 0.3296, 0.8755, 0.7501], ["H", "2i", 0.0474, 0.1607, 0.8907], ["H", "2i", 0.1819, 0.395, 0.1653], ["H", "2i", 0.2106, 0.872, 0.481], ["H", "2i", 0.2326, 0.8896, 0.2409], ["H", "2i", 0.2693, 0.3232, 0.7629], ["H", "2i", 0.3051, 0.9943, 0.1227], ["H", "2i", 0.3126, 0.4538, 0.9457], ["H", "2i", 0.4933, 0.5202, 0.3757], ["H", "2i", 0.4737, 0.2884, 0.956], ["H", "2i", 0.5278, 0.9907, 0.6986], ["O", "2i", 0.001, 0.1749, 0.7291], ["O", "2i", 0.06, 0.1476, 0.9964], ["O", "2i", 0.1972, 0.6228, 0.0247], ["O", "2i", 0.3336, 0.355, 0.9153], ["O", "2i", 0.3567, 0.9299, 0.2093], ["O", "2i", 0.3704, 0.865, 0.8746], ["O", "2i", 0.3914, 0.4708, 0.3347], ["O", "2i", 0.4289, 0.9429, 0.6504], ["N", "2i", 0.2269, 0.3191, 0.6595], ["N", "2i", 0.3346, 0.3938, 0.5639]], "relaxed_in": "r²SCAN+rVV10", "starting_structure": "a measured one from the Crystallography Open Database"}, "values": {"electron_mass_mₑ": 5.9, "electron_masses_by_direction_mₑ": {"along a": 2.1, "at 7° from the normal to the ac plane": 27, "normal to the ab plane": "over 50"}, "electron_density_of_states_mass_mₑ": 7.2, "effective_density_of_conduction_states_at_300_K_per_cm3": 4.8e+20, "conduction_bottom_at": "zone-boundary point k = (0.5, 0.5, 0.5)", "distance_to_the_next_conduction_band_eV": 0.19, "hole_mass_mₑ": 9.3, "hole_masses_by_direction_mₑ": {"along [110]": 3.4, "at 14° from c": "over 50", "at 28° from [1−10]": "over 50"}, "hole_density_of_states_mass_mₑ": 14, "effective_density_of_valence_states_at_300_K_per_cm3": 1.3e+21, "valence_top_at": "near k = (0.24, −0.29, 0.02)", "distance_to_the_next_valence_band_eV": 0.01}, "ground_state": {"method": "r²SCAN+rVV10", "program": "dft", "energy_above_hull_meV_per_atom": 169, "magnetic_order": "none"}, "notes_on_the_results": {"notes": ["Electrons, whose edge lies at the zone-boundary point k = (0.5, 0.5, 0.5): 2.14 mₑ along a, 26.7 at 7° from the normal to the ac plane and 360 normal to the ab plane, with a harmonic mean of 5.92. Their density-of-states mass, with all bands and valleys, is 7.16 mₑ. At the edge's own wavevector, the next band lies 0.29 eV higher. Among the states within 0.1 eV of the edge, that vertical distance falls to about 0.19 eV.", "The valence band comes within 0.02 eV of its top at the zone-boundary point k = (0.5, 0.5, 0.5) too.", "Holes, whose edge lies at a point near k = (0.24, −0.29, 0.02): 3.37 mₑ along [110], 70 at 14° from c and 100 at 28° from [1−10], with a harmonic mean of 9.35. Their band comes within 0.02 eV of that edge at the zone-boundary point k = (0.5, 0.5, 0.5), where the gap counts as direct. Their density-of-states mass, with all bands and valleys, is 13.7 mₑ. At the edge's own wavevector, the next band lies 0.20 eV lower. Among the states within 0.1 eV of the edge, that vertical distance falls to about 0.01 eV."], "on_the_method": {"known_error": "We have no test on crystals of molecules or on bands as narrow as its electrons' and holes', whose masses depend strongly on the functional, and whose real carriers often hop as small polarons."}}, "run_times": {"this_property": ["r²SCAN+rVV10 single point with band energies, 6 runs (60 atoms, 24 k-points): from 10 s (bands at 1 k-point) to 77 s (bands at 320 k-points) on 16 vCPUs, summing to 4.2 min.", "BoltzTraP2, band interpolation and Boltzmann transport (60 atoms, 5 bands, 407 irreducible k-points): 5 s on 4 vCPUs (AMD EPYC).", "Together these used 67 vCPU-minutes."]}}